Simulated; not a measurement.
{"formula": "CaNb2F12", "space_group": "C2", "property": "dielectric response", "method": {"name": "r²SCAN perturbation theory for the field, and r²SCAN+rVV10 finite displacements for the vibrations, at 0 K", "program": "dft", "known_error": "In our tests against measurements, in r²SCAN, electronic permittivities under 5, in transition metals' compounds, were typically 10% off (4 crystals), and static ones under 20 were 4% off (85, mostly measured at room temperature)."}, "notes": ["The indices and the reflectance, at normal incidence, hold well below the gap and above the vibrations, and the polarisability is by Clausius and Mossotti's relation. A single permittivity is a mean over directions, and the single index and the reflectance follow from the mean electronic permittivity. The principal indices are listed lowest first, and the birefringence is their spread.", "Tensors have x along a and y in the plane of a and b, and a Born tensor is that of the atom at its site's listed position, with a row for each direction of the field. An element's sites are numbered in the structure's order.", "The listed frequencies are harmonic, at Γ and transverse, with each degenerate set given once. Stability away from Γ wasn't calculated.", "The static permittivity is for a cell that keeps its shape, so it leaves out any part from a piezoelectric strain.", "The remaining notes are on the crystal's structure and ground state.", "The gap of a halide in r²SCAN+rVV10 is typically 25 to 35% too narrow, by our tests."], "values": {"static_permittivity": 5.83, "electronic_permittivity": 2.26, "ionic_permittivity": 3.57, "refractive_index": 1.5, "principal_refractive_indices": [1.5, 1.506, 1.507], "birefringence": 0.007, "reflectance_below_the_gap": 0.041, "electronic_polarisability_Å3_per_formula_unit": 15.0, "static_permittivity_tensor": [[5.79, 0, -0.03], [0, 5.83, 0], [-0.03, 0, 5.89]], "electronic_permittivity_tensor": [[2.27, 0, -0.01], [0, 2.27, 0], [-0.01, 0, 2.25]], "born_charges_e": [{"site": "Ca", "mean": 2.57, "tensor": [[2.45, 0, -0.01], [0, 2.43, 0], [0, 0, 2.82]]}, {"site": "Nb", "mean": 5.04, "tensor": [[5.13, 0.14, -0.08], [-0.14, 5.11, 0], [-0.05, 0, 4.9]]}, {"site": "F1", "mean": -1.17, "tensor": [[-0.76, -0.23, -0.22], [-0.23, -1.48, -0.77], [-0.17, -0.68, -1.26]]}, {"site": "F2", "mean": -1.17, "tensor": [[-1.1, 0.43, -0.55], [0.44, -1.14, 0.58], [-0.51, 0.49, -1.26]]}, {"site": "F3", "mean": -1.17, "tensor": [[-1.51, -0.2, 0.79], [-0.2, -0.73, 0.19], [0.68, 0.19, -1.26]]}, {"site": "F4", "mean": -0.97, "tensor": [[-1.5, 0.02, 0.55], [0, -0.47, 0], [0.6, 0, -0.92]]}, {"site": "F5", "mean": -0.93, "tensor": [[-0.75, -0.46, -0.24], [-0.45, -1.25, -0.43], [-0.28, -0.48, -0.8]]}, {"site": "F6", "mean": -0.93, "tensor": [[-0.73, 0.47, -0.24], [0.42, -1.26, 0.43], [-0.27, 0.48, -0.8]]}], "infrared_active_frequencies_cm-1": [56, 61, 84, 87, 93, 100, 101, 106, 131, 137, 147, 148, 153, 160, 181, 184, 196, 212, 218, 221, 235, 238, 253, 275, 291, 293, 298, 313, 313, 350, 469, 469, 476, 477, 560, 644, 669, 670, 684, 685, 720, 746], "permittivity_that_each_adds": [0.05, 0.02, 0.09, 0.01, 0.09, 0.09, 0.02, 0.12, 0.01, 0.26, 0.29, 0.02, 0.16, 0.0, 0.08, 0.03, 0.39, 0.34, 0.24, 0.08, 0.01, 0.01, 0.0, 0.02, 0.02, 0.02, 0.0, 0.07, 0.07, 0.05, 0.05, 0.11, 0.08, 0.14, 0.29, 0.0, 0.13, 0.0, 0.0, 0.12, 0.02, 0.0], "other_optical_frequencies_cm-1": [], "highest_polar_longitudinal_frequency_cm-1": 755}, "structure": {"cell": {"a": 5.071, "b": 8.723, "c": 9.766, "beta": 100.72}, "sites": [["Ca", "2a", 0, 0, 0], ["Nb", "4c", 0.0998, 0.6659, 0.2802], ["F", "4c", 0.0938, 0.8156, 0.8551], ["F", "4c", 0.1008, 0.5186, 0.8548], ["F", "4c", 0.153, 0.1639, 0.8545], ["F", "4c", 0.1852, 0.6653, 0.6256], ["F", "4c", 0.2081, 0.0067, 0.6257], ["F", "4c", 0.2106, 0.3259, 0.6254]], "relaxed_in": "r²SCAN+rVV10", "starting_structure": "a guess, made by putting other elements into another crystal's structure, and relaxing or resizing it with learned potentials"}, "ground_state": {"method": "r²SCAN+rVV10", "program": "dft", "energy_above_hull_meV_per_atom": 6, "magnetic_order": "none"}, "notes_on_the_results": {"notes": ["Light that passes straight through the layers has indices of 1.506 and 1.506, which differ by 0.001.", "For a field straight across the layers the static permittivity is 5.89. Of the 3.57 that the ions add to the mean permittivity, 0.39 comes from the vibration at 196 cm⁻¹ (kinetic energy 80% F and 19% Nb), 0.34 from that at 212 cm⁻¹ (74% F and 26% Nb) and 0.29 from that at 560 cm⁻¹ (81% F and 18% Nb). The lowest vibration that adds 0.1 or more is at 106 cm⁻¹ (88% F and 10% Ca), and adds 0.12. The polar vibrations' mean frequency, weighted by what each adds and taken over inverse squares, is 175 cm⁻¹. That leaves out those under 84 cm⁻¹, which together add only 0.07.", "The lowest optical vibration's kinetic energy is 62% F and 38% Nb, and the highest one's 83% F and 17% Nb.", "The remaining notes are on the crystal's structure and ground state.", "The crystal's relaxation began in space group P1 with 15 atoms in the primitive cell, and ended within 0.03 Å of the higher symmetry of space group C2."]}, "run_times": {"this_property": ["r²SCAN+rVV10 finite-difference Γ-point phonons with their ground state (15 atoms, 60 k-points): 5.8 min on 16 vCPUs (AMD EPYC).", "r²SCAN DFPT permittivity and Born charges with their ground state (15 atoms, 60 k-points, further k-points of its own for the field's response): 15 s on 16 vCPUs (AMD EPYC).", "Together these used 97 vCPU-minutes."]}}